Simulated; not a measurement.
{"formula": "Ge(TeO3)2", "space_group": "P2_1/c", "property": "point defect", "of": {"defect": "interstitial Ge"}, "method": {"name": "HSE06 supercell at one k-point, with the atoms held where r²SCAN left them after a search in PBEsol, and corrected for its size", "program": "VASP 6.6.1, with our DFT code for the band gap and the permittivities, and pydefect 0.10.1 for the correction", "known_error": "This sort of defect wasn't checked systematically, but donors' levels deeper than 0.1 eV were 0.3 eV from measured ones on average, and anion vacancies' 0.5 eV."}, "notes": ["Charges from +4 to 0 were calculated, in a supercell of 72 atoms whose images lie 10.5 Å apart. There, at one mean-value k-point, away from Γ, VASP relaxed 19 defect structures with PBEsol, and then, with r²SCAN, the best at each charge that the defect held. A relaxation stops, often at its first step in the second functional, once it is predicted to gain under 4 meV more in the first or 8 meV in the second, and that gain is counted. One that runs out of steps may have up to 50 meV left. The size correction (after Kumagai and Oba) uses a static permittivity of 7.6 to 9.2 by axis.", "Each charge's spin was chosen at a k-point that splits degenerate levels, and in PBEsol unless another came close there, so a higher one may be the true one. Only its likeliest places were calculated, so a lower one may have been missed. Only the nearest neighbours are listed, so longer bonds may be left out.", "The remaining notes are on the crystal's structure and ground state.", "The gap in r²SCAN is typically 20 to 30% too narrow, by our tests."], "caution": "Some of these results are doubtful; see the notes after them.", "values": {"host_band_gap_eV": 5.38, "stable_charges": [4, 2, 1, 0], "further_charges_may_be_stable": true, "transition_levels": [{"charges": "+4/+2", "above_valence_band_eV": 0.92, "below_conduction_band_eV": 4.46}, {"charges": "+2/+1", "above_valence_band_eV": 2.79, "below_conduction_band_eV": 2.59}, {"charges": "+1/0", "above_valence_band_eV": 2.81, "below_conduction_band_eV": 2.57}]}, "structure": {"cell": {"a": 5.249, "b": 7.129, "c": 8.955, "beta": 124.51}, "sites": [["Ge", "2a", 0, 0, 0], ["Te", "4e", 0.3, 0.1565, 0.7804], ["O", "4e", 0.1867, 0.0877, 0.2383], ["O", "4e", 0.2742, 0.7076, 0.588], ["O", "4e", 0.2882, 0.1477, 0.9887]], "relaxed_in": "r²SCAN", "starting_structure": "a measured one from the Crystallography Open Database"}, "ground_state": {"method": "r²SCAN", "program": "our DFT code", "energy_above_hull_meV_per_atom": 0, "magnetic_order": "none"}, "notes_on_the_results": {"notes": ["VASP then ran HSE06 on five of the defect's structures and on the perfect cell, with the atoms held. Those are the states that were stable in r²SCAN or might become so, and the hybrid hasn't tested any other charge. The valence-band top is the perfect cell's highest level, moved by r²SCAN's step from its k-point to the true top, and the gap of 5.4 eV is HSE06's by our DFT code. These values leave out spin–orbit coupling, which narrows the ground state's gap by 0.09 eV.", "As the Fermi level rises through the gap, the defect's charge goes from +4 to +2, then +1, then 0. (+4/+2) lies 0.92 eV above the valence-band top and 4.46 eV below the conduction-band bottom. It takes more than one electron at once (negative U), and there the charge +3 lies 0.46 eV higher. (+2/+1) lies 2.79 eV above the valence-band top and 2.59 eV below the conduction-band bottom. (+1/0) lies 2.81 eV above the valence-band top and 2.57 eV below the conduction-band bottom. No negative state was found to be stable in the gap.", "Counting from the valence-band top, the study from r²SCAN's energies, in the same gap, has (+4/+2) at 0.87 eV; (+2/+1) at 2.71 eV; (+1/0) at 2.85 eV.", "At a charge of +2, it has 3 O at 1.97 to 2.13 Å. At a charge of +1, with one unpaired electron and 62% of the atoms' spin on one Te and one Ge, it has 1 O at 1.80 Å, and one Te atom has moved 1.3 Å away from it. At a charge of 0, it has 1 O at 1.84 Å, and one Te atom has moved 1.3 Å away from it. At a charge of +4, it has 5 O at 1.84 to 2.00 Å, and one O atom has moved 0.9 Å towards it.", "At a charge of +4 at least one starting structure didn't settle, or rearranged the whole cell, and is left out. No run was made at a negative charge, since the search stops where PBEsol shows no level of the defect's own for more electrons, so such a state isn't ruled out.", "The charge +1 is stable by only 0.01 eV, which is within this method's error, so it may not be stable at all. HSE06 often makes so wide a gap too narrow, by a few tenths of an eV or, in the widest, by over 2 eV, so levels may lie further from one edge or both than is given, and one just inside the true gap may be missed."]}, "run_times": {"this_property": ["Our DFT code, r²SCAN single point (18 atoms, 36 k-points): 9 s on 4 vCPUs (AMD EPYC).", "Our DFT code, HSE06 single point with band energies (18 atoms, 24 k-points, bands at 4 k-points): 73 s on 16 vCPUs (AMD EPYC).", "Our DFT code, r²SCAN single point with band energies (18 atoms, 64 k-points, bands at 4 k-points): 19 s on 4 vCPUs (AMD EPYC).", "Our DFT code, r²SCAN DFPT Γ-point phonons, permittivity and Born charges with their ground state (18 atoms, 36 k-points, further k-points of its own for the field's response): 38 s on 16 vCPUs (AMD EPYC).", "pydefect, finite-size charge corrections, 22 runs: 2 to 4 s each on 4 vCPUs, summing to 49 s.", "Its runs, timed or not, include those on the perfect crystal, and the semilocal search for the defect's structures."]}}